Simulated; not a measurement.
{"formula": "Ca3AlTi2Si3O14F", "space_group": "P-1", "property": "effective masses", "method": {"name": "r²SCAN without spin–orbit coupling or phonons, as the bare bands' conductivity masses, averaged over each edge's carriers at 300 K", "program": "The DFT code and BoltzTraP2 26.3.1", "known_error": "We have no test on bands as narrow as its holes', whose masses depend strongly on the functional, and whose real carriers often hop as small polarons, while in our tests the electrons' masses of 12 semiconductors were 8% off HSE06's."}, "notes": ["A carrier's mass is the harmonic mean over directions.", "The distance to the next band is the least at one k-point, among the states within 0.1 eV of the edge.", "Values are capped at 50 mₑ. A heavier mass is only rough, and the interpolation's noise can make it far too light.", "The calculated cell is nearly 3 copies of a smaller one. That folds the bands, so the next band can be the same one, brought from another wavevector.", "The remaining notes are on the crystal's structure and ground state.", "In a wide-gap oxide of Ti, V, Nb, Ta, Mo or W, the gap in r²SCAN is typically 0 to 15% below the measured edge of absorption, by our tests."], "values": {"electron_mass_mₑ": 2.2, "electron_masses_by_direction_mₑ": {"along b": 0.79, "normal to the bc plane": 8.2, "normal to the ab plane": "over 50"}, "electron_density_of_states_mass_mₑ": 3.8, "effective_density_of_conduction_states_at_300_K_per_cm3": 1.8e+20, "distance_to_the_next_conduction_band_eV": 0.01, "hole_mass_mₑ": 8.0, "hole_masses_by_direction_mₑ": {"at 6° from [110]": 5.5, "at 15° from [1−10]": 7.3, "at 13° from the normal to the ab plane": 17}, "hole_density_of_states_mass_mₑ": 8.1, "effective_density_of_valence_states_at_300_K_per_cm3": 5.8e+20, "distance_to_the_next_valence_band_eV": 0.01}, "structure": {"cell": {"a": 5.408, "b": 7.008, "c": 14.816, "alpha": 83.62, "beta": 87.16, "gamma": 75.75}, "sites": [["Ca", "2i", 0.1076, 0.4753, 0.7801], ["Ca", "2i", 0.226, 0.1923, 0.5578], ["Ca", "2i", 0.4466, 0.1376, 0.1091], ["Al", "1a", 0, 0, 0], ["Al", "1c", 0, 0.5, 0], ["Ti", "2i", 0.3336, 0.1652, 0.3322], ["Ti", "2i", 0.3337, 0.665, 0.3307], ["Si", "2i", 0.0885, 0.9796, 0.7778], ["Si", "2i", 0.2414, 0.6904, 0.5606], ["Si", "2i", 0.4216, 0.6439, 0.1008], ["O", "2i", 0.0186, 0.181, 0.7073], ["O", "2i", 0.0377, 0.1686, 0.4159], ["O", "2i", 0.1192, 0.0338, 0.8801], ["O", "2i", 0.1214, 0.1525, 0.2248], ["O", "2i", 0.2096, 0.6303, 0.4594], ["O", "2i", 0.2105, 0.5112, 0.0984], ["O", "2i", 0.2371, 0.438, 0.3086], ["O", "2i", 0.2903, 0.483, 0.9228], ["O", "2i", 0.3146, 0.4893, 0.631], ["O", "2i", 0.3367, 0.853, 0.0347], ["O", "2i", 0.3681, 0.84, 0.7532], ["O", "2i", 0.4297, 0.8912, 0.3542], ["O", "2i", 0.452, 0.8223, 0.5624], ["O", "2i", 0.453, 0.6993, 0.2037], ["F", "2i", 0.0863, 0.2276, 0.0239]], "relaxed_in": "r²SCAN", "starting_structure": "a calculated one from the Materials Project"}, "ground_state": {"method": "r²SCAN", "program": "dft", "energy_above_hull_meV_per_atom": 4, "magnetic_order": "none"}, "notes_on_the_results": {"notes": ["Electrons: 0.79 mₑ along b, 8.21 normal to the bc plane and 2400 normal to the ab plane, with a harmonic mean of 2.17. Their density-of-states mass, with all bands and valleys, is 3.77 mₑ. At the edge's own wavevector, the next band lies 0.05 eV higher. Among the states within 0.1 eV of the edge, that vertical distance falls to about 0.01 eV."]}, "run_times": {"this_property": ["r²SCAN single point with band energies, 6 runs (48 atoms, 24 k-points): from 12 s (bands at 1 k-point) to 80 s (bands at 320 k-points) on 16 vCPUs (AMD EPYC), summing to 4.5 min.", "BoltzTraP2, band interpolation and Boltzmann transport (48 atoms, 18 bands, 322 irreducible k-points): 14 s on 4 vCPUs (AMD EPYC).", "Together these used 73 vCPU-minutes."]}}